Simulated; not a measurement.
{"title": "Diffusion of Si through IrAl, by Al vacancies", "series": ["Guests in IrAl, on the Al site", "Si in intermetallic compounds, on a host atom's site"], "method": "Plane-wave PAW DFT in our DFT code, in a neutral periodic cell of the ideal crystal, of fixed size, at 0 K, with no zero-point energy or spin–orbit coupling. The learned potential PET-OMat-S 1.0 proposed starting structures, and gives none of the values. r²SCAN relaxed them with quicker settings: a 2×2×2 k-mesh, a smearing of 0.2 eV, coarser grids, larger cores for a host's late metals, and plane waves that fade out around 390 eV. r²SCAN's energies are single points at those structures, on a 5×5×5 mesh (interpolated from a coarser one) with that cutoff at 570 eV and a search for lower electronic and magnetic states, and are extrapolated from a smearing of 0.1 eV to none. PBEsol, RPBE and optB86b-vdW gave single points on the coarse mesh, with spin only where r²SCAN has moments and with those structures stretched to each one's own lattice, and take r²SCAN's correction for the mesh.", "search": "The potential found 9 forms and tried 63 paths between them. r²SCAN then made 9 relaxations, screened the saddles that could matter by single points, and made 2 climbing-image elastic bands, from bent starts. No saddle's vibrations were calculated. The search allows one vacancy, within 5.4 Å of the guest, and at most one host atom on a wrong site, so it leaves out clusters of vacancies. This is diffusion through the perfect lattice, while in a real film grain boundaries are often much faster.", "definitions": "The migration barrier is the highest saddle of the lowest path found on which the guest can travel without end, over the defect's lowest form. The pair has to travel as a whole, so the vacancy must also get round the guest, or leave it and come back. A binding energy is positive where the two attract. The activation energies are the highest saddle over the lone guest on its site, with and without the cost of making the vacancy, and hold at low temperature while few guests are paired. But where a vacancy costs less than the binding energy, most guests on these sites are paired in equilibrium, so the one with equilibrium vacancies counts from the pair, and equals the migration barrier. Clusters aren't allowed for. A guest that prefers another sort of site has to pay that difference too. A removed host atom joins its own pure element (face-centred cubic Ir; face-centred cubic Al), so energies for different sites aren't for one equilibrium. A relaxation volume is by how much the defect would swell a free crystal, and directions are on the conventional cell's three axes.", "known_errors": "Against measurements, the main method's activation energies with equilibrium vacancies, taken at a pure element's chemical potential or midway between the two and not at these records' narrower limits, were 51% off on average (2.25 eV, and at worst 101% too high, for Mo in MoSi₂) for 10 cases in TiC, ZrC, NbC, NiAl, MoSi₂, TiSi₂, CoSi₂ and TiN, and 9 were too high. That misses our mark for the values. The other functionals erred alike. The cell's size and the search's limits explain a part. The rest, which wasn't tested, is probably that real samples are off stoichiometry, and diffuse by clusters of defects or along boundaries. So diffusion in a real film may be many decades faster. The barrier wasn't checked apart from the other terms. In tests, a final mesh 1.6 times as dense moved 9 barriers by 0.01 eV on average (0.4% of their size, and 0.03 eV at most), and 21 vacancies' formation energies by 0.03 eV on average (1.4% of their size, and 0.13 eV at most). Cells of twice the size moved 14 barriers by 0.09 eV on average (3.0% of their size, and 0.39 eV at most), and 12 vacancies' formation energies by 0.07 eV on average (2.3% of their size, and 0.29 eV at most). VASP in our DFT code's place moved 7 barriers by 0.01 eV on average (0.3% of their size, and 0.02 eV at most), and 4 vacancies' formation energies by 0.01 eV on average (0.3% of their size, and 0.02 eV at most). The search can miss a lower path or form. Of 53 routes that a test searched again, twice as hard and with other potentials, 4 ended with a saddle or a resting form over 0.1 eV lower, and 2 with one that much higher, by up to 23% of the barrier. Binding energies are less sure in proportion. The denser mesh moved 7 of them by 0.03 eV on average (9% of their size, and 0.06 eV at most), and the larger cells moved 10 by 0.04 eV (10%, and 0.14 eV at most).", "doubts": ["Some of these results are doubtful; see the notes after them."], "host": {"name": "IrAl", "structure": "CsCl type", "space_group": "Pm-3m (221)", "r²SCAN lattice constants, Å": [2.994, 2.994, 2.994], "r²SCAN bulk modulus, GPa": 250, "supercell": "108 sites, at least 12.7 Å from their images", "formation energy, eV per atom": {"r²SCAN": -1.04, "PBEsol": -0.93, "RPBE": -0.92, "optB86b-vdW": -0.93}, "r²SCAN mean Bader charges, e": {"Ir": -2.33, "Al": 2.33}}, "values": {"migration barrier, eV": {"r²SCAN": 2.58, "PBEsol": 2.5, "RPBE": 2.26, "optB86b-vdW": 2.3}, "vacancy's formation energy, eV": {"against pure Al": {"r²SCAN": 1.37, "PBEsol": 1.52, "RPBE": 1.24, "optB86b-vdW": 1.32}}, "binding energy of the lowest pair, eV": {"r²SCAN": 0.38, "PBEsol": 0.31, "RPBE": 0.28, "optB86b-vdW": 0.29}, "activation energy at a fixed concentration of vacancies, eV": {"r²SCAN": 2.2, "PBEsol": 2.19, "RPBE": 1.98, "optB86b-vdW": 2.01}, "r²SCAN binding energy of a pair 5.19 Å apart, partly with the quicker settings, eV": 0.12, "the path's highest hop that moves the guest": {"in which": "the guest moves 2.8 Å", "its top over the lowest pair, eV": {"r²SCAN": 1.73, "PBEsol": 1.77, "RPBE": 1.5, "optB86b-vdW": 1.54}}, "directions": "That barrier is for travel in all three dimensions.", "agreement": "r²SCAN, PBEsol, RPBE and optB86b-vdW put the migration barrier from 2.26 to 2.58 eV, a spread of 12% of r²SCAN's value."}, "rates": {"about": "Each is log₁₀ of a rate in s⁻¹, as ν exp(−E/kT) with that functional's energy. ν is 7.5 THz, the frequency in a sine-shaped well of the limiting hop's r²SCAN height, length and mass. That leaves out the entropy and the number of equivalent hops, which can add two or more decades, and an error of 0.1 eV is 0.75 decades at 400 °C.", "one pair's passages over the highest saddle": {"100 °C": {"r²SCAN": -22.0, "PBEsol": -20.9, "RPBE": -17.7, "optB86b-vdW": -18.2}, "400 °C": {"r²SCAN": -6.5, "PBEsol": -5.8, "RPBE": -4.1, "optB86b-vdW": -4.3}, "800 °C": {"r²SCAN": 0.7, "PBEsol": 1.1, "RPBE": 2.3, "optB86b-vdW": 2.1}}}, "the lowest form, in r²SCAN": {"form": "The guest is on a site of Al, 0.09 Å from its centre. Empty site: Al (2.9 Å from the guest).", "guest's nearest atoms' distances, Å": {"Ir": [2.5, 2.5, 2.5, 2.5, 2.6, 2.6, 2.6, 2.61], "Al": [3.01, 3.01, 3.01, 3.01, 3.11]}, "guest's Bader charge, e": 1.23, "guest's Bader volume, Å³": 8.8, "guest's moment, μB": 0.0, "relaxation volume, Å³": -8.4, "atoms around the guest (x y z from it, Å)": "Ir -1.37 -1.48 -1.48; Ir -1.37 1.48 1.48; Ir -1.37 1.48 -1.48; Ir -1.37 -1.48 1.48; Ir 1.57 -1.47 1.47; Ir 1.57 -1.47 -1.47; Ir 1.57 1.47 -1.47; Ir 1.57 1.47 1.47; Al 0.09 -3.01 0.00; Al 0.09 3.01 0.00; Al 0.09 0.00 -3.01; Al 0.09 0.00 3.01; Al 3.11 0.00 0.00"}, "the highest saddle, in r²SCAN": {"on a hop in which": "an atom of Al moves 2.86 Å", "that atom's nearest atoms' distances, Å": {"Ir": [2.3, 2.3, 2.31, 2.32]}, "guest's nearest atoms' distances, Å": {"Ir": [2.51, 2.51, 2.52, 2.53, 2.56, 2.56, 2.61, 2.61], "Al": [2.98, 3.04, 3.04, 3.05, 3.07]}, "guest's Bader charge, e": 1.22, "guest's Bader volume, Å³": 8.8, "guest's moment, μB": 0.0, "relaxation volume, Å³": -0.6, "atoms around the guest (x y z from it, Å)": "Ir -1.42 1.45 -1.48; Ir -1.42 1.45 1.48; Ir -1.29 -1.49 1.57; Ir -1.30 -1.49 -1.57; Ir 1.52 1.45 -1.47; Ir 1.52 1.45 1.47; Ir 1.55 -1.49 -1.47; Ir 1.56 -1.50 1.47; Al 0.02 2.98 0.00; Al 0.06 0.01 -3.04; Al 0.06 0.01 3.04; Al 0.01 -3.05 0.00; Al 3.07 -0.02 0.00; Al -2.99 -1.49 0.01"}, "path": {"about": "Energies here are r²SCAN's with the quicker settings, over form A, which is the lowest with the final ones. These hops can be repeated without end, and each round advances the guest by 2.12 Å along [1 -1 0] on average.", "forms": {"A": {"energy, eV": 0.0, "form": "The guest is on a site of Al, 0.09 Å from its centre. Empty site: Al (2.9 Å from the guest)."}, "B": {"energy, eV": 0.22, "form": "The guest is on a site of Al, 0.03 Å from its centre. Empty site: Al (4.2 Å from the guest)."}}, "hops": [{"from": "A", "to": "B", "in which": "an atom of Al moves 2.86 Å", "top, eV": 2.57}, {"from": "B", "to": "A", "in which": "an atom of Al moves 2.86 Å", "top, eV": 2.57}, {"from": "A", "to": "A", "in which": "the guest moves 2.8 Å", "top, eV": 1.72}]}, "notes_on_the_results": {"doubts": ["In r²SCAN this ideal crystal would gain by forming vacancies at any chemical potentials, so a real one probably differs from it, and nothing is given for an equilibrium.", "A host atom's hop limits the path, and atoms can take wrong sites well under its top. Cycles with two host atoms on wrong sites weren't tried, so the barrier is an upper bound."]}, "run_times": ["r²SCAN relaxation of the perfect supercell, in our DFT code (108 atoms): 48 s on 16 vCPUs (AMD EPYC).", "r²SCAN single points at the full cutoff, on the fine mesh with a search for lower electronic states, and on the coarse mesh, in our DFT code, 6 runs (107 to 108 atoms): 35 to 52 s each on one H100.", "single points in PBEsol, RPBE, optB86b-vdW, in our DFT code, 4 runs (107 to 108 atoms): 11 to 29 s each on one H100.", "relaxations of a reference crystal or molecule in each functional, in our DFT code, 8 runs (1 to 8 atoms): 6 to 31 s each on 8 vCPUs (AMD EPYC).", "a search for forms and paths with the learned potential PET-OMat-S 1.0, which only proposes structures (107 atoms): 569 s on 8 vCPUs (AMD EPYC).", "a stretch of the search for the lowest path, which is many r²SCAN relaxations and elastic bands, in our DFT code (107 atoms): 48 s on one H100.", "a search for single sites' forms with the learned potential PET-OMat-S 1.0, which only proposes structures, 2 runs (107 to 108 atoms): 66 to 178 s each on 4 vCPUs (AMD EPYC, Intel Xeon).", "r²SCAN relaxations of one site, in our DFT code, 2 runs (107 to 108 atoms): 50 to 69 s each on 8 vCPUs (AMD EPYC, AMD EPYC 9755)."]}